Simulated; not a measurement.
{"formula": "C6H16Cl2N4O10", "space_group": "P2_1/c", "property": "electric field gradients and quadrupole couplings", "method": {"name": "r²SCAN+rVV10", "program": "dft", "known_error": "In our tests on 74 crystals, 83 quadrupole couplings of various elements lay typically 10% from the measured ones, and within 25% four times in five, though small ones can be far off."}, "notes": ["The gradients are for atoms at rest. Vzz is the tensor's principal value of largest size. A coupling is the size of eQVzz/h, for the isotope's tabulated quadrupole moment Q (Stone, IAEA, INDC(NDS)-0833, 2021). A site's number counts its element's sites in the structure's order.", "Our tests had no ²H, and no ¹⁴N in a molecule. Where water or a CH₃, NH₃ or NH₄ group turns, a measured coupling is an average, and can be far smaller.", "The remaining notes are on the crystal's structure and ground state.", "In a crystal of molecules, the gap in r²SCAN+rVV10 was typically 35 to 45% narrower than by G₀W₀ in our tests."], "values": {"sites": {"C1": {"Vzz_1e21_V_per_m2": 3.38, "asymmetry": 0.31}, "C2": {"Vzz_1e21_V_per_m2": 3.14, "asymmetry": 0.56}, "C3": {"Vzz_1e21_V_per_m2": 4.1, "asymmetry": 0.24}, "H1": {"Vzz_1e21_V_per_m2": 3.32, "asymmetry": 0.17, "isotope": "2H", "quadrupole_coupling_size_MHz": 0.23, "highest_NQR_line_MHz": 0.182}, "H2": {"Vzz_1e21_V_per_m2": 2.73, "asymmetry": 0.05, "isotope": "2H", "quadrupole_coupling_size_MHz": 0.188, "highest_NQR_line_MHz": 0.144}, "H3": {"Vzz_1e21_V_per_m2": 2.68, "asymmetry": 0.07, "isotope": "2H", "quadrupole_coupling_size_MHz": 0.185, "highest_NQR_line_MHz": 0.142}, "H4": {"Vzz_1e21_V_per_m2": 3.12, "asymmetry": 0.02, "isotope": "2H", "quadrupole_coupling_size_MHz": 0.215, "highest_NQR_line_MHz": 0.163}, "H5": {"Vzz_1e21_V_per_m2": 2.9, "asymmetry": 0.02, "isotope": "2H", "quadrupole_coupling_size_MHz": 0.2, "highest_NQR_line_MHz": 0.151}, "H6": {"Vzz_1e21_V_per_m2": 2.81, "asymmetry": 0.02, "isotope": "2H", "quadrupole_coupling_size_MHz": 0.194, "highest_NQR_line_MHz": 0.146}, "H7": {"Vzz_1e21_V_per_m2": 2.71, "asymmetry": 0.07, "isotope": "2H", "quadrupole_coupling_size_MHz": 0.187, "highest_NQR_line_MHz": 0.144}, "H8": {"Vzz_1e21_V_per_m2": 2.69, "asymmetry": 0.08, "isotope": "2H", "quadrupole_coupling_size_MHz": 0.186, "highest_NQR_line_MHz": 0.143}, "O1": {"Vzz_1e21_V_per_m2": 19.8, "asymmetry": 0.06, "isotope": "17O", "quadrupole_coupling_size_MHz": 12.2, "highest_NQR_line_MHz": 3.67}, "O2": {"Vzz_1e21_V_per_m2": 19.2, "asymmetry": 0.01, "isotope": "17O", "quadrupole_coupling_size_MHz": 11.9, "highest_NQR_line_MHz": 3.56}, "O3": {"Vzz_1e21_V_per_m2": -14.1, "asymmetry": 0.31, "isotope": "17O", "quadrupole_coupling_size_MHz": 8.74, "highest_NQR_line_MHz": 2.57}, "O4": {"Vzz_1e21_V_per_m2": 19.8, "asymmetry": 0.06, "isotope": "17O", "quadrupole_coupling_size_MHz": 12.3, "highest_NQR_line_MHz": 3.68}, "O5": {"Vzz_1e21_V_per_m2": 19.3, "asymmetry": 0.05, "isotope": "17O", "quadrupole_coupling_size_MHz": 12.0, "highest_NQR_line_MHz": 3.59}, "N1": {"Vzz_1e21_V_per_m2": -7.06, "asymmetry": 0.35, "isotope": "14N", "quadrupole_coupling_size_MHz": 3.49, "highest_NQR_line_MHz": 2.92}, "N2": {"Vzz_1e21_V_per_m2": 1.66, "asymmetry": 0.26, "isotope": "14N", "quadrupole_coupling_size_MHz": 0.821, "highest_NQR_line_MHz": 0.67}, "Cl": {"Vzz_1e21_V_per_m2": -1.01, "asymmetry": 0.63, "Vzz_axis": "at 25° to its shortest bond (to O)", "isotope": "35Cl", "quadrupole_coupling_size_MHz": 1.99, "highest_NQR_line_MHz": 1.06}}}, "structure": {"cell": {"a": 8.295, "b": 7.508, "c": 13.518, "beta": 127.6}, "sites": [["C", "4e", 0.0788, 0.0754, 0.0269], ["C", "4e", 0.1676, 0.1354, 0.629], ["C", "4e", 0.356, 0.1507, 0.764], ["H", "4e", 0.0798, 0.6914, 0.4229], ["H", "4e", 0.0722, 0.0264, 0.6188], ["H", "4e", 0.2194, 0.1066, 0.5735], ["H", "4e", 0.2236, 0.0754, 0.8504], ["H", "4e", 0.2192, 0.2061, 0.3284], ["H", "4e", 0.4338, 0.1943, 0.9407], ["H", "4e", 0.4507, 0.2378, 0.2766], ["H", "4e", 0.4463, 0.0294, 0.7938], ["O", "4e", 0.1186, 0.5339, 0.8007], ["O", "4e", 0.2136, 0.7305, 0.7069], ["O", "4e", 0.2188, 0.0741, 0.0187], ["O", "4e", 0.3106, 0.7075, 0.4079], ["O", "4e", 0.4624, 0.5506, 0.8786], ["N", "4e", 0.0461, 0.2035, 0.0813], ["N", "4e", 0.3033, 0.1796, 0.8504], ["Cl", "4e", 0.278, 0.651, 0.8226]], "relaxed_in": "r²SCAN+rVV10", "starting_structure": "a measured one from the Crystallography Open Database"}, "ground_state": {"method": "r²SCAN+rVV10", "program": "dft", "energy_above_hull_meV_per_atom": 547, "magnetic_order": "none"}, "notes_on_the_results": {"notes": ["By Löwdin's projections, Cl's p orbital along the axis of Vzz holds 1.00 electrons, and the two across it 1.01 each on average. These counts move charge from anions to cations, so they compare only between sites with like neighbours, and to about 0.03 electron. In our tests an imbalance of under 0.2 electron followed the gradient poorly.", "The remaining notes are on the crystal's structure and ground state.", "Its volume ends 6% smaller than in the measured structure from which it began. The calculation leaves out thermal and zero-point expansion."]}, "run_times": {"this_property": ["r²SCAN+rVV10 single point with electric field gradients (76 atoms, 75 k-points): 33 s on 16 vCPUs (Intel Xeon).", "r²SCAN+rVV10 single point (76 atoms, 75 k-points): 51 s on 16 vCPUs (Intel Xeon).", "Together these used 22 vCPU-minutes."]}}